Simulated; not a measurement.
{"formula": "CuMgScTe3", "space_group": "P2_1/m", "property": "band gap under pressure", "method": {"name": "r²SCAN+rVV10, from cells of slightly less and more volume with the shape and atoms relaxed, at 0 K", "program": "dft", "known_error": "In our tests of r²SCAN on nine mostly stiff crystals without moments, the gap's dE/d ln V was on average 1.0 eV from the measured one and its dE/dP 7 meV per GPa, though a soft crystal's error per GPa can be many times that."}, "notes": ["The slopes leave out spin–orbit coupling, which can change them.", "The remaining notes are on the crystal's structure and ground state.", "r²SCAN+rVV10 puts Cu's and Ag's filled d levels too high, so such a compound's gap is typically 0.6 to 1.1 eV too narrow, and can close.", "With spin–orbit coupling a gap in r²SCAN+rVV10 is usually too narrow, so it needn't be nearer the real one than the gap without."], "caution": "Some of these results are doubtful; see the notes after them.", "values": {"gap_slope_with_pressure_meV_per_GPa": -24.0, "gap_slope_with_log_volume_eV": 1.16, "least_direct_gap_slope_with_log_volume_eV": 1.18, "hydrostatic_bulk_modulus_GPa": 48.4}, "structure": {"cell": {"a": 7.963, "b": 4.016, "c": 9.65, "beta": 101.85}, "sites": [["Cu", "2e", 0.0738, 0.25, 0.0751], ["Mg", "2e", 0.1995, 0.25, 0.7858], ["Sc", "2e", 0.6761, 0.25, 0.6742], ["Te", "2e", 0.07, 0.25, 0.3452], ["Te", "2e", 0.5953, 0.25, 0.3545], ["Te", "2e", 0.7303, 0.25, 0.9798]], "relaxed_in": "r²SCAN+rVV10", "starting_structure": "a calculated one from the Open Quantum Materials Database"}, "ground_state": {"method": "r²SCAN+rVV10", "program": "dft", "energy_above_hull_meV_per_atom": 78, "band_gap_eV": 0.5, "band_gap_with_spin_orbit_eV": 0.4, "magnetic_order": "none"}, "notes_on_the_results": {"notes": ["With 2% less and more volume (steps of 0.02 in ln V), and the shape and atoms relaxed, the pressure changes by +1.01 and −0.92 GPa, which is a bulk modulus of 48.4 GPa. Each 1% of volume changes a by 0.40%, b by 0.27% and c by 0.33%, and the angles too.", "The r²SCAN+rVV10 gap changes by −24 meV when squeezed and by +23 meV when stretched, so dE/d ln V is 1.16 eV and dE/dP is −24.0 meV per GPa.", "The gap stays direct, so the least direct gap has nearly the same slope.", "In this method a strain lowers the structure's energy, so it is mechanically unstable, and these results are for it with its symmetry kept."]}, "run_times": {"this_property": ["r²SCAN+rVV10 relaxation in a fixed cell, 7 runs (12 atoms, 120 k-points): from 10 s (3 steps) to 30 s (5 steps) on 16 vCPUs, summing to 1.9 min.", "r²SCAN+rVV10 single point with band energies, 3 runs (12 atoms, bands at 48 k-points): from 9 s (84 k-points) to 17 s (80 k-points) on 16 vCPUs, summing to 39 s.", "Together these used 41 vCPU-minutes."]}}